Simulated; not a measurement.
{"capacitor": "A film of tetragonal (P4mm) KNbO₃ (001), 17 cation planes thick, ending in NbO₂, at the polar bulk's lattice, between Al(001) electrodes", "model": "It's a periodic stack at 0 K, which starts as one domain with abrupt, coherent interfaces, though the search may move their outermost anions. One slab of the electrode joins the film's top to the next image's bottom, which shorts the capacitor. The cell's area is 15.8 Å², each plane has 1 of the film's cations, and the electrodes are strained onto it. All but three planes at each face of the film move sideways as one, so in its middle the octahedra can't tilt, nor the film polarise in its plane. Each electrode is centred on the fourfold axis of a simple perovskite's cell, and the stack is held to whatever symmetry it has.", "method": "Plane-wave PAW DFT in VASP 6.6.1 at 520 eV, with 6 irreducible k-points, Gaussian smearing of 0.15 eV and no spin. For each face the learned potential PET-MAD proposed structures, from the registries that keep a simple perovskite's fourfold axis, at one orientation of the electrode. The whole stack's atoms and its third cell vector were then relaxed in r²SCAN+rVV10, with PET-MAD proposing the steps. Every other method is a single point on that structure. A barrier is the distance from the Fermi level to the film's band edge, extrapolated to its outermost cations along the straight line of the electrostatic potential at its middle's atoms, whose slope is the field. In a polar (001) fluorite that line is fitted with a tail from each face, which falls to 31% a plane, so its field is the one that the middle would have without the faces' distortions. r²SCAN+rVV10's edges are those of a crystal that repeats the film's middle, on a Γ-centred mesh and without spin–orbit coupling. Each other method's edges are those, moved by its difference from r²SCAN+rVV10 in the bulk. r²SCAN+rVV10, PBEsol, LDA and RPBE, whose gaps are too small, are each self-consistent in the whole stack, as is TASK, whose gap is wider. The values with HSE06's edges keep r²SCAN+rVV10's potential and Fermi level in the stack. The polarisation is the Berry phase of the crystal that repeats the middle, and the displacement field adds the electrons' response to the film's field, by PBEsol's optical permittivity. A layer's offset is null where it lacks a fifth or more of the bulk's anions. A contact is a pair within 1.2 times the sum of its covalent radii, and isn't a bond where anions lie between two metals.", "known_errors": "These ideal interfaces miss our marks against measured ones, which are rough, oxidised and full of defects. Our 52 barriers with HSE06's edges are a mean of 0.6 eV (28%) off, counting three that we couldn't calculate as wholly wrong, and their changes between electrodes 0.47 eV (94%), with 71% of signs right. In GaN the Fermi level always came out too near the valence band, by up to 1.2 eV. In our own tests, HSE06 in the whole stack differed from its edges alone by a mean of 0.15 eV, and by up to 0.7 (25%). An electrode twice as thick moved two stacks' barriers by up to 0.07 eV (3%), and Quantum ESPRESSO matched VASP's PBEsol barriers to a mean of 0.01 eV (under 1%). The barriers' changes on switching also miss our mark. Eight are a mean of 0.7 eV (130%) from measured ones, which is worse than guessing no change. SrRuO₃'s screening length on BaTiO₃ is 2.1 and 3.4 times two measured ones. An electrode twice as thick moved two stacks' changes by 0.05 eV (14 and 10%). Faces of nearly the same energy can have very different barriers, and the search can miss a lower one. Between HfO₂, Hf₀.₅Zr₀.₅O₂ and ZrO₂ on one electrode, beyond the usual shift between those films, 30% of the barriers differed by over 0.25 eV (14% of their mean), and the worst by 2.5 eV, which can reverse the change on switching. So such a difference may come from the face that was found, and not from the film or electrode.", "numerical_checks": "The relaxation took 13 DFT points, and left a largest force of 0.010 eV/Å. A single point with spin ended with no moment over 0.05 µB. A finer k-mesh moves PBEsol's barriers by up to 0.113 eV (7.3% of its gap), and the voltage across the film from 0.028 to 0.013 V (by 54%).", "doubts": ["Some of these results are doubtful; see the notes after them."], "the_film's_bulk": {"lattice": "stress-free", "atoms_in_its_cell": 5, "that_cell's_r²SCAN+rVV10_edges_A": [3.97, 3.97, 4.063], "angles_deg": [90.0, 90.0, 90.0], "gaps_eV": {"r²SCAN+rVV10": 1.98, "PBEsol": 1.55, "LDA": 1.53, "RPBE": 1.64, "TASK": 2.44, "HSE06": 2.91}, "the_polar_phase's_r²SCAN+rVV10_polarisation_across_the_film_uC_per_cm2": 37.8, "its_PBEsol_optical_permittivity": 5.02}, "the_electrodes": {"crystal": "fcc Al", "face": "Al(001)", "r²SCAN+rVV10_bulk_a_b_c_A": [3.984, 3.984, 3.984], "principal_strains_to_fit_the_film_percent": [-0.4, -0.4], "atomic_planes": 5, "atoms_in_its_first_plane": {"Al": 2}}, "on_switching": {"about": "The downward state is the upward one inverted. Each electrode keeps one registry in both polarities, but its bonding can change. The effective screening length is ε₀ times the barrier's change over the displacement field's, and is negative where that bonding outweighs the imperfect screening.", "either_electrode": {"electron_barrier_with_the_polarisation_pointing_away_less_towards_it_eV": {"the_methods_agree_in_sign": "too close to tell"}}}, "polarised_upwards": {"outcome": "It stays polar, with 94% of the bulk's polarisation across its middle.", "between_the_outermost_cation_planes_A": 32.38, "barriers_at_the_bottom_and_top_eV": {"r²SCAN+rVV10": {"for_electrons": [-0.36, -0.34], "for_holes": [2.34, 2.32]}, "PBEsol": {"for_electrons": [-0.39, -0.37], "for_holes": [1.94, 1.91]}, "LDA": {"for_electrons": [-0.4, -0.37], "for_holes": [1.92, 1.89]}, "RPBE": {"for_electrons": [-0.37, -0.35], "for_holes": [2.02, 2.0]}, "TASK": {"for_electrons": [-0.33, -0.32], "for_holes": [2.78, 2.76]}, "PBEsol_on_a_finer_k-mesh": {"for_electrons": [-0.28, -0.27], "for_holes": [1.83, 1.82]}}, "upward_field_in_the_film_MV_per_cm": {"TASK": 0.0}, "r²SCAN+rVV10_in_the_middle": {"upward_polarisation_of_its_structure_at_no_field_uC_per_cm2": 35.5, "upward_displacement_field_uC_per_cm2": 35.5, "strain_across_the_film_percent": -0.2}, "r²SCAN+rVV10_cation_planes_from_the_bottom": {"height_A": [0.0, 2.05, 4.13, 6.1, 8.2, 10.17, 12.27, 14.23, 16.32, 18.28, 20.36, 22.32, 24.39, 26.35, 28.4, 30.35, 32.38], "cations'_offset_above_their_layer's_anions_A": [0.28, 0.2, 0.21, 0.13, 0.18, 0.11, 0.16, 0.1, 0.15, 0.09, 0.14, 0.08, 0.12, 0.07, 0.07, 0.02, -0.03], "that_offset_in_the_bulk_A": [0.16, 0.11, 0.16, 0.11, 0.16, 0.11, 0.16, 0.11, 0.16, 0.11, 0.16, 0.11, 0.16, 0.11, 0.16, 0.11, 0.16], "states_at_the_Fermi_level_per_eV_and_cation": [0.33, 0.006, 0.47, 0.0049, 0.25, 0.0032, 0.19, 0.0027, 0.18, 0.003, 0.22, 0.0036, 0.28, 0.0039, 0.22, 0.0075, 0.59], "cations'_mean_Bader_charge_e": [2.43, 0.83, 2.79, 0.83, 2.83, 0.83, 2.84, 0.83, 2.84, 0.83, 2.84, 0.83, 2.84, 0.83, 2.81, 0.83, 2.09]}, "r²SCAN+rVV10_interfaces": {"bottom": {"outermost_cations_to_the_electrode's_first_plane_A": 2.25, "that_plane's_buckling_A": 0.0, "outermost_non-metals'_heights_beyond_those_cations_A": {"O": [0.28, 0.28]}, "contacts_from_the_film_to_the_electrode": [{"pair": "O–Al", "per_nm2": 12.7, "shortest_and_mean_A": [1.97, 1.97]}, {"pair": "Nb–Al", "per_nm2": 25.4, "shortest_and_mean_A": [3.0, 3.0]}], "Bader_charge_of_the_electrode's_nearer_half_e_per_nm2": 5.36, "outermost_non-metals'_mean_Bader_charges_e": {"O": -1.42}, "search": "Of 4 structures relaxed on PET-MAD, no other was distinct and low enough to try in DFT."}, "top": {"outermost_cations_to_the_electrode's_first_plane_A": 2.02, "that_plane's_buckling_A": 0.0, "outermost_non-metals'_heights_beyond_those_cations_A": {"O": [0.03, 0.03]}, "contacts_from_the_film_to_the_electrode": [{"pair": "O–Al", "per_nm2": 12.7, "shortest_and_mean_A": [2.0, 2.0]}, {"pair": "Nb–Al", "per_nm2": 25.4, "shortest_and_mean_A": [2.83, 2.83]}], "Bader_charge_of_the_electrode's_nearer_half_e_per_nm2": 5.57, "outermost_non-metals'_mean_Bader_charges_e": {"O": -1.41}, "search": "Of 4 structures relaxed on PET-MAD, no other was distinct and low enough to try in DFT."}}, "r²SCAN+rVV10_structure": {"formula": "Nb9O26K8Al10", "cell_A": [[3.97, 0.0, 0.0], [0.0, 3.97, 0.0], [0.0, 0.0, 44.753]], "atoms_x_y_z_A": "Al 1.98 1.98 -4.30; Al 0.00 0.00 -4.22; Al 1.98 0.00 -2.25; Al 0.00 1.98 -2.25; O 1.98 0.00 -0.28; O 0.00 1.98 -0.28; Nb 1.98 1.98 0.00; O 1.98 1.98 1.84; K 0.00 0.00 2.05; O 1.98 0.00 3.92; O 0.00 1.98 3.92; Nb 1.98 1.98 4.13; O 1.98 1.98 5.97; K 0.00 0.00 6.10; O 1.98 0.00 8.02; O 0.00 1.98 8.02; Nb 1.98 1.98 8.20; O 1.98 1.98 10.05; K 0.00 0.00 10.17; O 1.98 0.00 12.10; O 0.00 1.98 12.10; Nb 1.98 1.98 12.27; O 1.98 1.98 14.12; K 0.00 0.00 14.23; O 1.98 0.00 16.16; O 0.00 1.98 16.16; Nb 1.98 1.98 16.32; O 1.98 1.98 18.18; K 0.00 0.00 18.28; O 1.98 0.00 20.22; O 0.00 1.98 20.22; Nb 1.98 1.98 20.36; O 1.98 1.98 22.24; K 0.00 0.00 22.32; O 1.98 0.00 24.27; O 0.00 1.98 24.27; Nb 1.98 1.98 24.39; O 1.98 1.98 26.28; K 0.00 0.00 26.35; O 1.98 0.00 28.32; O 0.00 1.98 28.32; Nb 1.98 1.98 28.40; O 1.98 1.98 30.33; K 0.00 0.00 30.35; Nb 1.98 1.98 32.38; O 1.98 0.00 32.40; O 0.00 1.98 32.40; Al 1.98 0.00 34.40; Al 0.00 1.98 34.40; Al 0.00 0.00 36.42; Al 1.98 1.98 36.52; Al 1.98 0.00 38.49; Al 0.00 1.98 38.49"}}, "notes_on_the_results": {"doubts": ["In this stack, a finer k-mesh moves PBEsol's barriers by up to 0.113 eV (7.3% of its gap), and the voltage across the film from 0.028 to 0.013 V (by 54%).", "In this stack, in r²SCAN+rVV10 a band edge at a face is past the Fermi level, so carriers have spilled into the film and fill its middle. "]}, "run_times": ["r²SCAN+rVV10 relaxation of the film's bulk crystal in VASP (5 atoms): 540 s on 32 vCPUs (AMD EPYC).", "r²SCAN+rVV10, PBEsol, LDA, RPBE, TASK band edges of the film's bulk crystal in VASP (5 atoms): 44 s on 32 vCPUs (AMD EPYC).", "HSE06 band edges of the film's bulk crystal in VASP (5 atoms): 736 s on 32 vCPUs (AMD EPYC).", "r²SCAN+rVV10 Berry phases and PBEsol optical permittivity of the film's bulk crystal in VASP (5 atoms): 486 s on 32 vCPUs (AMD EPYC).", "r²SCAN+rVV10 relaxation of an electrode's bulk crystal in VASP (4 atoms): 194 s on 16 vCPUs (AMD EPYC).", "search for an interface's structure with the learned potential PET-MAD, 2 runs (28 atoms): 23 to 59 s each on 8 vCPUs (AMD EPYC, Intel Xeon).", "first relaxation of a capacitor with the learned potential PET-MAD (53 atoms): 24 s on 8 vCPUs (AMD EPYC).", "r²SCAN+rVV10 relaxation of a capacitor in VASP, with steps from PET-MAD, 2 runs (53 atoms): 548 to 1,464 s each on 32 vCPUs (AMD EPYC, Intel Xeon).", "r²SCAN+rVV10 single point of a capacitor in VASP, with Bader charges by critic2, 2 runs (53 atoms): 305 to 373 s each on 32 vCPUs (AMD EPYC).", "PBEsol, LDA, RPBE single points of a capacitor in VASP (53 atoms): 258 s on 32 vCPUs (AMD EPYC).", "PBEsol single point of a capacitor in VASP (53 atoms): 169 s on 32 vCPUs (Intel Xeon).", "r²SCAN+rVV10 single point of a capacitor with spin in VASP (53 atoms): 614 s on 32 vCPUs (AMD EPYC).", "TASK single point of a capacitor in VASP (53 atoms): 392 s on 32 vCPUs (AMD EPYC).", "r²SCAN+rVV10 band edges and Berry phase of a crystal that repeats the film's middle in VASP (5 atoms): 74 s on 32 vCPUs (Intel Xeon)."]}